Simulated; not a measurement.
{"formula": "MnCoRh6", "space_group": "P4/mmm", "property": "magnetocrystalline anisotropy and orbital moments", "method": {"name": "r²SCAN with spin–orbit coupling, in the projected form, by second variation, summed by tetrahedra", "program": "dft", "known_error": "On 20 ferromagnetic metals in our tests, given their measured structures and orders, it had the measured easy direction for 16 and the anisotropy constant within a factor of two for 10, but another order can reverse its sign. r²SCAN has no unique form for spins that can tilt. On 60 random magnets with small cells, in the DFT code but with smearing, older PAW data and coarser k-meshes, the spin–orbit part in its multicollinear form, which we trust less, differed from the projected form's by a median of 21%, and had the other sign for 6. In the projected form, second variation came within 10% of self-consistent runs for 56 of the 58 of those that had both."}, "notes": ["In the calculated order, spins are opposed in all of the Co–Co pairs at 3.77 Å and in all of the Mn–Mn pairs at 3.77 Å. The real crystal's pattern can be another.", "The anisotropy is for 0 K, and includes the dipolar energy. We haven't tested the orbital moments against measurements.", "An element's sites are numbered as they come in the structure.", "The remaining notes are on the crystal's structure and ground state.", "r²SCAN puts the magnetic metals Cr, Fe and Co too low in energy beside many of their compounds, so one that has been made can seem unstable, most of all where that element is among its competing phases.", "r²SCAN can give a metal moments that are too large, or that the real one lacks, and can choose the wrong order."], "structure": {"cell": {"a": 5.337, "c": 3.772}, "sites": [["Mn", "1a", 0, 0, 0], ["Co", "1c", 0.5, 0.5, 0], ["Rh", "2f", 0, 0.5, 0], ["Rh", "4k", 0.253, 0.253, 0.5]], "relaxed_in": "r²SCAN", "starting_structure": "a calculated one from the Alexandria database"}, "values": {"anisotropy_constant_MJ_per_m3": -0.66, "anisotropy_energy_meV_per_magnetic_atom": -0.22, "easy_plane_at_right_angles_to": "c", "direction_is_clear_of_the_k_point_error": true, "orbital_moments_μB": {"spins along c": {"Mn": 0.023, "Co": 0.101, "Rh1": 0.007}, "spins along [110]": {"Mn": 0.025, "Co": 0.083, "Rh1": 0.007}}}, "ground_state": {"method": "r²SCAN", "program": "dft", "energy_above_hull_meV_per_atom": 29, "magnetic_order": "antiferromagnetic"}, "notes_on_the_results": {"notes": ["Spin–orbit coupling is added to the collinear state by second variation. In r²SCAN the spin moments within atomic spheres are Mn ±3.71, Co ±2.24, Rh1 ±0.23 μB. The magnetic atoms are taken to be those of Mn and Co.", "The spins lie in the plane at right angles to c. Along c they cost 0.222 meV per magnetic atom more, so K = −0.66 MJ/m³, to within about 0.04 from the k-points and how they are summed.", "In meV per magnetic atom, the energy along [110] less that along c is made of −0.145 from spin–orbit coupling in second variation with smearing, −0.001 from removing the smearing and −0.076 from the dipolar fields between the atoms (without a sample's shape). Half the change in each element's spin–orbit energy is Mn −0.004, Co +0.164, Rh −0.294. That splits what two elements cause together equally between them, and would add up to the first part if second order were exact.", "Orbital moments are means over a site's atoms, projected on orthogonalised (Löwdin) atomic orbitals, in second variation, and positive where parallel to the atom's spin.", "The dipolar part is summed over the spin density of the run without spin–orbit coupling. It leaves out each atom's field on itself, taking an atom to be all the points that lie nearest to it.", "In its projected form, r²SCAN sees the spin density only along the direction that is being tested, so a tilt of the spins away from that direction has no exchange field.", "The finest k-mesh has 6,615 points. The directions' energies are summed on it by tetrahedra, which have no smearing but converge more slowly with the k-mesh. The density, the spin and orbital moments and the elements' shares have a Gaussian smearing of 0.1 eV. The PAW data and the cutoff, of 561 eV, are the defaults of the DFT code."]}, "run_times": {"this_property": ["r²SCAN single point (16 atoms, 245 k-points, spin-polarised): 29 s on 8 vCPUs (Intel Xeon).", "NumPy and SciPy, dipolar sum over the spin density: 5 s on 8 vCPUs (Intel Xeon).", "r²SCAN single point with force-theorem magnetic anisotropy, continued from the converged state, 2 runs (16 atoms, 245 k-points, spin-polarised): 5.2 min (1,960-point k-mesh for the non-self-consistent bands) and 15 min (6,615-point k-mesh for the non-self-consistent bands) on 8 vCPUs (Intel Xeon).", "Together these used 2.8 vCPU-hours."]}}